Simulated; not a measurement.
{"formula": "HfZr2Se4", "space_group": "C2/m", "property": "relaxed structure and formation energy", "method": {"name": "r²SCAN", "program": "dft", "known_error": "On compounds other than oxides and halides in our tests, it missed measured formation enthalpies by 0.06 eV per atom and volumes by 1.6% on average. Its competing phases and elements may have used any of our builds. Put on one zero, their energies agreed within 0.13 meV per atom in nine of ten, but about one magnetic run in fifty ended in another state."}, "notes": ["A learned potential took the relaxation's first steps, and DFT finished it. No distortion of lower symmetry was looked for, except any that an order of spins or orbitals brings, so the crystal may be unstable against one.", "The values with spin–orbit coupling rest on a further run, with no atom moved. All the others leave it out.", "The hull is built from a list of measured and predicted phases of these elements, in the same method. Most of those were relaxed by a learned potential and then loosely by DFT, which in a few left the potential's cell as it was.", "In our tests the cohesive energies of 22 transition metals missed by 0.4 eV per atom on average, and a compound carries its elements' errors in proportion.", "The states at the Fermi level are averaged over about 0.1 eV.", "A label such as Se1 counts that element's sites, in the structure's order.", "The formation energy is relative to hcp Hf, ω-Zr (lower in r²SCAN than its usual form) and trigonal Se.", "Our list of phases has no other structure of this formula, so none was compared."], "values": {"formation_energy_eV_per_atom": -1.48, "energy_above_hull_meV_per_atom": 74, "cohesive_energy_eV_per_atom": 5.46, "band_gap_eV": 0.0, "states_at_fermi_level_per_eV_per_atom": 0.38, "unenhanced_sommerfeld_coefficient_mJ_per_K2_per_mol_of_atoms": 0.89, "density_g_per_cm3": 7.13, "volume_Å3_per_atom": 22.53, "magnetic_order": "none", "formation_energy_with_spin_orbit_eV_per_atom": -1.478, "band_gap_with_spin_orbit_eV": 0.0, "states_at_fermi_level_with_spin_orbit_per_eV_per_atom": 0.38, "dimensions_of_bonding": 3, "is_polar": false, "nearest_neighbours_Å": {"Hf–Se": 2.64, "Zr–Se": 2.69}, "neighbours": {"Hf": "6 Se (2 at 2.64 and 4 at 2.72 Å), 2 Zr at 3.27 Å and 2 Hf at 3.68 Å [HfSe₆ octahedron, angles 85 to 95°]", "Zr": "6 Se at 2.69 to 2.94 Å, 4 Zr (2 at 3.26 and 2 at 3.68 Å) and 1 Hf at 3.27 Å [ZrSe₆ octahedron, angles 79 to 106°]", "Se1": "1 Hf at 2.64 Å and 3 Zr (2 at 2.69 and 1 at 2.70 Å)", "Se2": "2 Hf at 2.72 Å and 3 Zr (2 at 2.82 and 1 at 2.94 Å)"}, "lowest_mixture_of_other_formulas": [{"formula": "ZrSe", "space_group": "P-6m2", "share_of_atoms": 0.571, "formation_energy_eV_per_atom": -1.554, "structure_is_from": "the Materials Project"}, {"formula": "HfSe2", "space_group": "P-3m1", "share_of_atoms": 0.429, "formation_energy_eV_per_atom": -1.554, "structure_is_from": "the Materials Project"}], "energy_above_that_mixture_meV_per_atom": 74}, "structure": {"cell": {"a": 14.317, "b": 3.678, "c": 6.729, "beta": 117.08}, "sites": [["Hf", "2a", 0, 0, 0], ["Zr", "4i", 0.2551, 0, 0.3051], ["Se", "4i", 0.1042, 0, 0.4405], ["Se", "4i", 0.3667, 0, 0.0309]], "relaxed_in": "r²SCAN", "before_relaxation": {"source": "a calculated one from the Alexandria database", "space_group": "C2/m", "cell": {"a": 14.422, "b": 3.659, "c": 6.764, "beta": 117.06}, "sites": [["Hf", "2a", 0, 0, 0], ["Zr", "4i", 0.2544, 0, 0.3037], ["Se", "4i", 0.1039, 0, 0.4399], ["Se", "4i", 0.3673, 0, 0.0348]]}}, "notes_on_the_results": {"notes": ["Through its 6 Se, Hf shares faces with 2 Zr, edges with 2 Hf, and corners with 12 Zr. Through its 6 Se, Zr shares a face with 1 Hf, edges with 6 Zr, and corners with 6 Hf.", "No lower state came from starting with parallel or opposed spins."]}, "run_times": {"relaxation_and_ground_state": ["The learned potential PET-MAD, first guess at the structure, which DFT may not use (7 atoms): 12 s on 4 vCPUs (Intel Xeon).", "r²SCAN single point, 8 runs (7 atoms): from 8 s (240 k-points, light settings) to 22 s (240 k-points, spin-polarised, light settings) on 4 vCPUs (AMD EPYC), summing to 1.8 min.", "r²SCAN single point, 5 runs: from 9 s (7 atoms, 648 k-points) to 23 s (14 atoms, 120 k-points, spin-polarised, light settings) on 16 vCPUs (AMD EPYC), summing to 79 s.", "r²SCAN relaxation (7 atoms, 240 k-points, 8 steps): 14 s on 16 vCPUs (AMD EPYC).", "r²SCAN single point with band energies (7 atoms, 288 k-points, bands at 372 k-points): 11 s on 16 vCPUs (AMD EPYC).", "r²SCAN single point with density of states (7 atoms, 135 k-points, 1,080-point k-mesh for the density of states): 8 s on 16 vCPUs (AMD EPYC).", "r²SCAN+SOC single point with density of states (7 atoms, 135 k-points, 1,080-point k-mesh for the density of states): 19 s on 16 vCPUs (AMD EPYC).", "Together these used 43 vCPU-minutes."]}}